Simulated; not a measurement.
{"series": "Loss of OiPr from Ti(OiPr)3Z as a radical, in the gas", "what_changes": "the ligand Z, which stays", "about": "These values are gathered from the members' own records, and the series may have further members that aren't given here. A pair of members is compared in the methods that have both. The methods disagree on it if two put it in opposite orders, each by more than any stated margin, and it's otherwise too close to tell if one is within that margin. Signs are counted likewise. A percentage is null where the mean size is within the margin. Agreement between methods doesn't show that they're right.", "quantities": [{"quantity": "the reaction's enthalpy at 298 K, in kJ/mol", "methods_and_checks": ["Single points, in Gaussian bases, on PBE0-D3(BJ) structures, with shared vibrational and spin–orbit terms. CCSD(T) is in a triple-zeta basis, with MP2's correction to quadruple zeta. A member may never have been made. The check that follows covers only the members that are marked as within it. On 30 measured transition metals' bond enthalpies (nearly all to F, Cl or methyl, and none of them to Zr or Hf), ωB97M-V is off by a mean of 18 kJ/mol (4.8%), and passes the marks that were set beforehand."], "members": [{"member": "TiCp(OiPr)3 (Z = Cp)", "ωB97M-V": 342.9, "PBE0-D3(BJ)": 341.3, "r²SCAN-D4": 365.7, "ωB97M(2)": 371.6}, {"member": "Ti(MeCp)(OiPr)3 (Z = MeCp, methylcyclopentadienyl)", "ωB97M-V": 349.5, "PBE0-D3(BJ)": 346.4, "r²SCAN-D4": 370.7, "ωB97M(2)": 377.9}, {"member": "Ti(C5Me5)(OiPr)3 (Z = C5Me5, pentamethylcyclopentadienyl)", "ωB97M-V": 360.3, "PBE0-D3(BJ)": 353.7, "r²SCAN-D4": 376.5, "ωB97M(2)": 386.7}, {"member": "TiCl(OiPr)3 (Z = Cl)", "note": "ωB97M-V's reaction energy is 32 kJ/mol below CCSD(T)'s 430 (both electronic), so the main value is unsure.", "ωB97M-V": 387.1, "PBE0-D3(BJ)": 387.9, "r²SCAN-D4": 410.1, "ωB97M(2)": 411.5, "CCSD(T)": 419.3}, {"member": "Ti(NMe2)(OiPr)3 (Z = NMe2, dimethylamido)", "note": "ωB97M-V's reaction energy is 31 kJ/mol below CCSD(T)'s 440 (both electronic), so the main value is unsure.", "ωB97M-V": 398.8, "PBE0-D3(BJ)": 396.7, "r²SCAN-D4": 412.9, "ωB97M(2)": 419.2, "CCSD(T)": 429.5}, {"member": "Ti(OiPr)4 (Z = OiPr, isopropoxo)", "ωB97M-V": 392.1, "PBE0-D3(BJ)": 390.6, "r²SCAN-D4": 409.2, "ωB97M(2)": 410.6}], "agreement": {"margin": 4.0, "all methods": {"on_each_member's_sign": {"agree": 6, "disagree": 0}, "on_each_pair's_order": {"agree": 12, "disagree": 0, "too_close_to_tell": 3}}, "PBE0-D3(BJ) against ωB97M-V": {"on_each_member's_sign": {"agree": 6, "disagree": 0}, "on_each_pair's_order": {"agree": 14, "disagree": 0, "too_close_to_tell": 1}, "mean_difference": -2.35, "mean_absolute_difference_as_percent_of_the_mean_size": 0.7, "mean_absolute_difference_in_changes_between_members_as_percent_of_their_mean_size": 9.7}, "r²SCAN-D4 against ωB97M-V": {"on_each_member's_sign": {"agree": 6, "disagree": 0}, "on_each_pair's_order": {"agree": 12, "disagree": 0, "too_close_to_tell": 3}, "mean_difference": 19.1, "mean_absolute_difference_as_percent_of_the_mean_size": 5.1, "mean_absolute_difference_in_changes_between_members_as_percent_of_their_mean_size": 15.8}, "ωB97M(2) against ωB97M-V": {"on_each_member's_sign": {"agree": 6, "disagree": 0}, "on_each_pair's_order": {"agree": 14, "disagree": 0, "too_close_to_tell": 1}, "mean_difference": 24.5, "mean_absolute_difference_as_percent_of_the_mean_size": 6.6, "mean_absolute_difference_in_changes_between_members_as_percent_of_their_mean_size": 17.7}, "CCSD(T) against ωB97M-V": {"on_each_member's_sign": {"agree": 2, "disagree": 0}, "on_each_pair's_order": {"agree": 1, "disagree": 0}, "mean_difference": 31.4, "mean_absolute_difference_as_percent_of_the_mean_size": 8.0, "mean_absolute_difference_in_changes_between_members_as_percent_of_their_mean_size": 12.8}}}, {"quantity": "the length of the bond that breaks, in Å", "methods_and_checks": ["Relaxed in PBE0-D3(BJ), in the DFT code. On 33 measured gas-phase bond lengths, PBE0-D3(BJ) is off by a mean of 0.009 Å (0.5%), and passes the marks that were set beforehand."], "members": [{"member": "TiCp(OiPr)3 (Z = Cp)", "PBE0-D3(BJ)": 1.829}, {"member": "Ti(MeCp)(OiPr)3 (Z = MeCp, methylcyclopentadienyl)", "PBE0-D3(BJ)": 1.832}, {"member": "Ti(C5Me5)(OiPr)3 (Z = C5Me5, pentamethylcyclopentadienyl)", "PBE0-D3(BJ)": 1.842}, {"member": "TiCl(OiPr)3 (Z = Cl)", "PBE0-D3(BJ)": 1.771}, {"member": "Ti(NMe2)(OiPr)3 (Z = NMe2, dimethylamido)", "PBE0-D3(BJ)": 1.801}, {"member": "Ti(OiPr)4 (Z = OiPr, isopropoxo)", "PBE0-D3(BJ)": 1.8}]}]}